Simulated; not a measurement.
{"formula": "FeTh2Se5", "space_group": "C2/c", "property": "orbital make-up of the electronic states", "method": {"name": "r²SCAN, with Löwdin's projections of the states", "program": "our DFT code", "known_error": "In our tests on 61 crystals, our DFT code and VASP agreed within 0.05 eV on a centre and 1 point on a share nine times in ten, but another choice of orbitals often changes a share by 10 to 60% of itself, and typically moves a centre by 0.1 eV, or by 0.3 for an early metal's d and 0.7 for a metal's p."}, "notes": ["Our DFT code projects the states on free atoms' orbitals, made orthogonal by Löwdin's method, and our own script averages over energy, so counts and shares are approximate.", "A shell's centre is the mean energy of the middle 80% of its filled states, over all its element's atoms, and its marks are the means around their 10% and 90% points. Its count includes its share of the bonds, so a formally empty shell has one too.", "Energies are from the valence-band top, and states are counted down to −12 eV, or −17 for Th 6d and Se 4p. A shell may have gaps between its marks, so its centre is a mean and needn't be a level. Weight in a distant band can pull a mark far out, and the centre too.", "The shares of the highest filled and the lowest empty state are means over any states that are degenerate with them. Those within 0.3 eV can differ, since a flatter band nearby can outweigh that state.", "In reality the 5f states of Th are much changed by spin–orbit coupling and by correlation, which are left out, so their figures are only a rough guide.", "The rest of the states lies in shells that aren't named, such as most elements' outer s, or in no orbital, as between the atoms. Most metals' empty p shells aren't projected on, so their neighbours' counts and shares take in part of that weight.", "The d shell of Th is wide enough to take in part of the neighbours' states, so its weight in the filled states can be too high.", "The f shell of Th is empty in the free atom, so its count is mixed in from other states, and its weight in the filled states depends much on the projection.", "r²SCAN puts the empty f levels of Th too low, so their share of the lowest empty states can be too high.", "These states are calculated without spin–orbit coupling, which would split Se 4p, Th 5f and Th 6d.", "The remaining notes are on the crystal's structure and ground state.", "r²SCAN can choose the wrong magnetic order, or give one to a crystal that really has none."], "caution": "The crystal's structure or ground state is in some doubt; see the notes after the results.", "structure": {"cell": {"a": 15.696, "b": 6.742, "c": 7.523, "beta": 97.34}, "sites": [["Fe", "4c", 0.25, 0.25, 0], ["Th", "8f", 0.1067, 0.219, 0.5821], ["Se", "4e", 0, 0.0785, 0.25], ["Se", "8f", 0.0908, 0.3773, 0.9327], ["Se", "8f", 0.2206, 0.0771, 0.312]], "relaxed_in": "r²SCAN", "starting_structure": "a calculated one from the Materials Project"}, "values": {"filled_shells": {"Fe 3d": {"electrons_per_atom": 6.4, "centre_eV": -3.13, "lower_mark_eV": -4.7, "upper_mark_eV": -0.4}, "Th 6d": {"electrons_per_atom": 2.3, "centre_eV": null, "lower_mark_eV": null, "upper_mark_eV": -1.6}, "Th 5f": {"electrons_per_atom": 0.6, "centre_eV": -2.0, "lower_mark_eV": -3.7, "upper_mark_eV": -0.7}, "Se 4p": {"electrons_per_atom": 4.6, "centre_eV": -2.81, "lower_mark_eV": -4.7, "upper_mark_eV": -1.1}}, "shares_within_0.3_eV_of_the_valence_band_top_percent": {"Fe 3d": 70, "Se 4p": 19, "Th 5f": 5, "Th 6d": 4, "the rest": 3}, "shares_within_0.3_eV_of_the_conduction_band_bottom_percent": {"Fe 3d": 78, "Se 4p": 8, "Th 5f": 5, "Th 6d": 5, "the rest": 5}, "shares_of_the_highest_filled_state_percent": {"Fe 3d": 69, "Se 4p": 20, "Th 5f": 5, "Th 6d": 4, "the rest": 2}, "shares_of_the_lowest_empty_state_percent": {"Fe 3d": 74, "Th 6d": 9, "Th 5f": 6, "Se 4p": 5, "the rest": 6}}, "ground_state": {"method": "r²SCAN", "program": "our DFT code", "energy_above_hull_meV_per_atom": 28, "magnetic_order": "antiferromagnetic"}, "notes_on_the_results": {"notes": ["Part of Th 6d lies far down, among the s bands, which pull its lower mark down to −12.6 eV, and can pull its centre too, which comes out at −4.27 eV, so neither is given as a value.", "The remaining notes are on the crystal's structure and ground state.", "Without a U, the gap in r²SCAN of a compound with moments on an open d shell can be several times too narrow."]}, "run_times": {"this_property": ["Our DFT code, r²SCAN single point with density of states (16 atoms, 100 k-points, 648-point k-mesh for the density of states, spin-polarised): 4.5 min on 16 vCPUs (AMD EPYC)."]}}